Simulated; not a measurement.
{"formula": "Ba3Cu2Au4", "space_group": "C2/m", "property": "optical response and colour of a metal", "method": {"name": "r²SCAN", "program": "dft", "known_error": "In our tests on 21 metals, its reflectance near 633 nm missed the measured one by 4 percentage points in the median, but by 19 to 28 in copper, TiN and AuAl₂, and in an earlier test by 38 in VN."}, "notes": ["The spectrum is that of independent particles, without local fields or spin–orbit coupling. The free electrons' damping isn't calculated, but taken as 0.1 eV. The transitions between bands are smeared by 0.1 eV, and their lifetimes, which would smooth peaks and dips, are left out.", "A reflectance is a flat surface's at normal incidence, and the colour is that of its mirror reflection in daylight. They and ε are means over polarisations. The film is free-standing and has that mean ε, and the sunlight is AM1.5G. The sphere is far smaller than the wavelength, and a value for a range is a mean over photon energy.", "r²SCAN puts the filled d bands of Cu and Au too high, so any transitions from them begin too low, in a true metal by some tenths of an eV.", "The lowest plasmon is taken as the first energy at which ε₁ rises through zero with an ε₂ under 2, or under 5 if that zero is sharp. The strongest peak of energy loss can lie far higher."], "structure": {"cell": {"a": 11.869, "b": 4.642, "c": 9.174, "beta": 104.74}, "sites": [["Ba", "2a", 0, 0, 0], ["Ba", "4i", 0.3355, 0, 0.3329], ["Cu", "4i", 0.3897, 0, 0.7164], ["Au", "4i", 0.0622, 0, 0.381], ["Au", "4i", 0.2849, 0, 0.9311]], "relaxed_in": "r²SCAN", "starting_structure": "a calculated one from the Alexandria database"}, "values": {"unscreened_plasma_energy_of_free_electrons_eV": 3.94, "least_unscreened_plasma_energy_over_polarisations_eV": 3.09, "polarisation_of_plasmon_and_onset": "in the direction in which the crystal conducts best", "lowest_plasmon_eV": 7.3, "interband_onset_eV": null, "reflectance_percent": {"450 nm": 42, "550 nm": 45, "633 nm": 50, "650 nm": 50}, "permittivity_at_633_nm": {"ε1": -2.9, "ε2": 13}, "interband_ε2": {"0.5 eV": 26, "0.75 eV": 26, "1 eV": 12, "1.25 eV": 11, "1.5 eV": 14, "2 eV": 12, "3 eV": 6.6, "5 eV": 4.5}, "plasmonic_quality_−ε1/ε2_at_633_nm": 0.22, "colour_CIELAB": {"L*": 73, "a*": 4, "b*": 5, "C*": 7}, "sunlight_absorbed_by_an_opaque_piece_percent": 50, "daylight_through_a_10_nm_film_percent": 41, "width_of_hyperbolic_range_eV": 0.0, "absorption_of_a_small_sphere_in_water_um2_per_um3": {"400 to 700 nm": 24, "700 to 1350 nm": 9.8}, "mean_interband_ε2_from_800_to_2500_nm": 17}, "ground_state": {"method": "r²SCAN", "program": "dft", "energy_above_hull_meV_per_atom": 28, "magnetic_order": "none"}, "notes_on_the_results": {"notes": ["The free electrons' plasma energy is 3.94 eV (4.3 at 30° from c, 4.3 along b and 3.1 at 45° from a). The plasmon is given for light polarised in the direction in which the crystal conducts best. That polarisation's ε₁ first rises through zero at 1.25 eV, but with an ε₂ of 13 that is too damped to count as a plasmon. The lowest zero that is sharp, or has little loss, is the plasmon at 7.30 eV.", "Up to 8 eV, the mean ε₂ of the transitions between bands has a local peak of 16 at 1.7 eV. For light polarised in the direction in which the crystal conducts best, the ε₂ of the transitions between bands is already over 1 at 0.3 eV, the lowest energy that is looked at, so no onset is given. A clear window, in which it stays under 1 just above the plasmon, is looked for only where the plasmon lies under 5 eV.", "At 633 nm, by axis, ε is −6.6 + 16i at 27° from c, −4.9 + 16i along b and 2.8 + 7.8i at 42° from a. Depending on the polarisation, the reflectance runs from 33 to 60%, a contrast of 27 points.", "Between 0.5 and 5 eV, a small sphere of it in water absorbs with its most prominent peak at 1.18 eV, where its cross-section for each volume is 12 μm² per μm³ and ε is −1.4 + 6.1i for the polarisation that absorbs most. By 5 eV that cross-section has risen further, to 80. The sphere's plasmon needs ε₁ near −3.5 and a small ε₂.", "From 1.59 eV to 5.60 eV, ε₁ is negative for one polarisation and positive for another, and that is the widest of several such stretches. But to count as hyperbolic it has to be larger in size than ε₂ in both, and no such range is 0.05 eV wide. Within that stretch it comes nearest at 2.26 eV, where ε is −4.6 + 10i at 27° from c and 2.8 + 6.0i at 42° from a."]}, "run_times": {"this_property": ["r²SCAN single point with independent-particle optics (9 atoms, 240 k-points, 156 bands, k·p interpolation between the k-points): 3.2 min on 4 vCPUs (AMD EPYC)."]}}